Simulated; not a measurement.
{"formula": "LiGaThCl6", "space_group": "P-31c", "property": "band gap", "method": {"name": "HSE06, without phonons or spin–orbit coupling, but for the values that name the coupling", "program": "dft"}, "notes": ["The change that spin–orbit coupling makes to the gap is from HSE06 made self-consistent with it."], "values": {"band_gap_eV": 4.47, "gap_type": "indirect", "valence_top_at": "Γ", "conduction_bottom_at": "M", "least_direct_gap_eV": 4.69, "least_direct_gap_at": "Γ", "band_gap_with_spin_orbit_eV": 4.45, "least_direct_gap_with_spin_orbit_eV": 4.66}, "structure": {"cell": {"a": 6.768, "c": 12.692}, "sites": [["Li", "2c", "1/3", "2/3", 0.25], ["Ga", "2b", 0, 0, 0], ["Th", "2d", "2/3", "1/3", 0.25], ["Cl", "12i", 0.0132, 0.3681, 0.132]], "relaxed_in": "r²SCAN+rVV10", "starting_structure": "a calculated one from the Alexandria database"}, "ground_state": {"method": "r²SCAN+rVV10", "program": "dft", "energy_above_hull_meV_per_atom": 96, "band_gap_eV": 3.64, "band_gap_with_spin_orbit_eV": 3.54, "magnetic_order": "none"}, "notes_on_the_results": {"on_the_method": {"known_error": "In our tests on ten ionic halides to which it gave 4 to 6 eV, HSE06 was 1.1 to 2.6 eV narrower than the measured band gap."}}, "run_times": {"this_property": ["HSE06 single point with band energies (18 atoms, 12 k-points, bands at 3 k-points): 28 s on 16 vCPUs (Intel Xeon).", "HSE06 single point (18 atoms, 12 k-points): 12 s on 16 vCPUs (Intel Xeon).", "HSE06+SOC single point (18 atoms, 12 k-points): 82 s on 16 vCPUs (Intel Xeon).", "Together these used 33 vCPU-minutes."]}}